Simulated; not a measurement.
{"formula": "TiNbN2", "space_group": "P4/mmm", "property": "surface energy and work function", "of": {"face": "(1 1 0)", "termination": "TiNbN2, with TiNbN2 at 2.17 Å beneath it as cut"}, "method": {"name": "r²SCAN on a slab", "program": "dft", "known_error": "In our r²SCAN tests, work functions were 0.2 eV too low on average and up to 0.7 (37 faces of 16 crystals), and five elements' mean surface energies within 21% of measurement; compounds' are untested."}, "notes": ["The surface stress is rough: in our test on one face of a metal, it went from 0.8 to 1.9 N/m with the mesh and the thickness.", "The slab is bare and stoichiometric. A learned potential (PET-OMat) chose its cut and starting positions, from which r²SCAN relaxed it, with its middle held. A reconstruction may have been missed, and no other thickness was tried."], "caution": "The crystal's structure or ground state is in some doubt; see the notes after the results.", "values": {"surface_energy_J_per_m2": 1.31, "work_function_eV": 2.91, "tensile_surface_stress_averaged_over_directions_N_per_m": 5.1, "outer_atoms_move_out_from_slab_middle_A": {"Ti": -0.16, "N": {"least": 0.05, "greatest": 0.16}, "Nb": -0.13}}, "structure": {"cell": {"a": 3.066, "c": 4.324}, "sites": [["Ti", "1a", 0, 0, 0], ["Nb", "1d", 0.5, 0.5, 0.5], ["N", "1b", 0, 0, 0.5], ["N", "1c", 0.5, 0.5, 0]], "relaxed_in": "r²SCAN", "starting_structure": "an ordered model of a disordered alloy, made by putting other elements into a structure from the Materials Project or the Crystallography Open Database and relaxing it with the learned potential PET-OMat", "slab": {"atoms": 28, "thickness_A": 15.2, "surface_cell": {"a": 4.32, "b": 4.34, "gamma": 90.0}}}, "ground_state": {"method": "r²SCAN", "program": "dft", "energy_above_hull_meV_per_atom": 119, "magnetic_order": "none"}, "notes_on_the_results": {"notes": ["The cut breaks 21.3 Ti–Nb (3.06 Å), 10.7 Nb–N (2.17 Å), 10.7 Nb–Nb (3.07 Å), 10.7 Ti–N (2.17 Å) and 10.7 Ti–Ti (3.07 Å) bonds per nm², for the two new faces together.", "The remaining notes are on the crystal's structure and ground state.", "Another structure of this formula, one from the Materials Project in space group R-3m, lies 20 meV per atom below the crystal."]}, "run_times": {"this_property": ["The learned potential PET-OMat, first guess at the structure, which DFT may not use (4 atoms): 7 s on 4 vCPUs (Intel Xeon).", "The learned potential PET-OMat, screening and relaxations of candidate slabs, 3 runs (at most 112 atoms): from 24 s (1 face) to 70 s (12 faces) on 16 vCPUs, summing to 2.1 min.", "r²SCAN relaxation in a fixed cell, 3 runs (cell with vacuum): from 9 s (16 atoms, 144 k-points, 5 steps) to 29 s (40 atoms, 54 k-points, 6 steps) on 16 vCPUs (AMD EPYC), summing to 55 s.", "r²SCAN single point, 3 runs: from 8 s (8 atoms, 2,574 k-points) to 28 s (40 atoms, 117 k-points, cell with vacuum) on 16 vCPUs (AMD EPYC), summing to 59 s.", "r²SCAN single point, 3 runs: from 9 s (4 atoms, 4,860 k-points) to 25 s (16 atoms, 324 k-points, cell with vacuum) on 4 vCPUs (AMD EPYC), summing to 54 s.", "Together these used 68 vCPU-minutes.", "These runs were for 3 cuts of its faces together."]}}